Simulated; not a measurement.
{"formula": "ZrHTeBr", "space_group": "R3m", "property": "electric field gradients and quadrupole couplings", "method": {"name": "r²SCAN+rVV10", "program": "dft", "known_error": "In our tests on 74 crystals, 83 quadrupole couplings of various elements lay typically 10% from the measured ones, and within 25% four times in five, though small ones can be far off."}, "notes": ["The gradients are for atoms at rest. Vzz is the tensor's principal value of largest size. A coupling is the size of eQVzz/h, for the isotope's tabulated quadrupole moment Q (Stone, IAEA, INDC(NDS)-0833, 2021).", "Spin–orbit coupling is left out, which can move the gradients at and beside Te. In our tests it moved some heavy elements' by next to nothing, and Bi's in Bi₂Se₃ by over half.", "Our tests had no ²H.", "The remaining notes are on the crystal's structure and ground state.", "The gap in r²SCAN+rVV10 is typically 20 to 30% too narrow, by our tests.", "With spin–orbit coupling a gap in r²SCAN+rVV10 is usually too narrow, so it needn't be nearer the real one than the gap without."], "structure": {"cell": {"a": 3.676, "c": 21.736}, "sites": [["Zr", "3a", 0, 0, 0], ["H", "3a", 0, 0, 0.3329], ["Te", "3a", 0, 0, 0.7572], ["Br", "3a", 0, 0, 0.5802]], "relaxed_in": "r²SCAN+rVV10", "starting_structure": "a calculated one from the Alexandria database"}, "values": {"sites": {"Zr": {"Vzz_1e21_V_per_m2": 1.66, "asymmetry": 0.0, "isotope": "91Zr", "quadrupole_coupling_size_MHz": 7.08, "highest_NQR_line_MHz": 2.13}, "H": {"Vzz_1e21_V_per_m2": -0.53, "asymmetry": 0.0, "isotope": "2H", "quadrupole_coupling_size_MHz": 0.037, "highest_NQR_line_MHz": 0.028}, "Te": {"Vzz_1e21_V_per_m2": -6.53, "asymmetry": 0.0}, "Br": {"Vzz_1e21_V_per_m2": 5.84, "asymmetry": 0.0, "Vzz_axis": "along c", "isotope": "79Br", "quadrupole_coupling_size_MHz": 43.6, "highest_NQR_line_MHz": 21.8}}}, "ground_state": {"method": "r²SCAN+rVV10", "program": "dft", "energy_above_hull_meV_per_atom": 0, "magnetic_order": "none"}, "notes_on_the_results": {"notes": ["By Löwdin's projections, Br's p orbital along the axis of Vzz holds 1.73 electrons, and the two across it 1.78 each on average. These counts move charge from anions to cations, so they compare only between sites with like neighbours, and to about 0.03 electron. In our tests an imbalance of under 0.2 electron followed the gradient poorly."]}, "run_times": {"this_property": ["r²SCAN+rVV10 single point with electric field gradients (4 atoms, 500 k-points): 10 s on 4 vCPUs (Intel Xeon).", "r²SCAN+rVV10 single point (4 atoms, 500 k-points): 11 s on 4 vCPUs (Intel Xeon).", "Together these used 84 vCPU-seconds."]}}